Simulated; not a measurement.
{"formula": "K2RuONCl5", "space_group": "Pnma", "property": "spin–orbit splittings at the band edges", "method": {"name": "r²SCAN with spin–orbit coupling", "program": "dft", "known_error": "In our tests on 11 semiconductors with no atom heavier than tellurium, r²SCAN's split-off energies were typically 5% under the measured ones (in Carrier and Wei, arXiv:cond-mat/0403409), while its gaps are usually too narrow, and its spin splittings have had only one test against measurement (Sakano et al., arXiv:1205.3005)."}, "notes": ["The bands, and so the gap, were made self-consistent with spin–orbit coupling, with no atom moved.", "The crystal has an inversion, which with time reversal keeps every level twofold, so no band's spins are split.", "Coordinates of k are in the reciprocal axes of the conventional cell.", "The remaining notes are on the crystal's structure and ground state.", "The gap of a halide in r²SCAN is typically 25 to 35% too narrow, by our tests."], "structure": {"cell": {"a": 13.225, "b": 10.395, "c": 6.977}, "sites": [["K", "8d", 0.1458, 0.0013, 0.1446], ["Ru", "4c", 0.1071, 0.25, 0.674], ["O", "4c", 0.451, 0.25, 0.1091], ["N", "4c", 0.0089, 0.25, 0.5119], ["Cl", "4c", 0.0041, 0.25, 0.9554], ["Cl", "4c", 0.2227, 0.25, 0.4091], ["Cl", "4c", 0.2513, 0.25, 0.8777], ["Cl", "8d", 0.112, 0.0206, 0.6847]], "relaxed_in": "r²SCAN", "starting_structure": "a measured one from the Crystallography Open Database"}, "values": {"r²SCAN_gap_without_the_coupling_eV": 2.16, "r²SCAN_gap_with_the_coupling_eV": 2.13, "valence_top_at": "Γ", "conduction_bottom_at": "near k = (0, 0.5, 0.17)", "valence_spin_splitting_meV": 0, "valence_spin_splitting_coefficient_α_eV_Å": 0, "conduction_spin_splitting_meV": 0, "conduction_spin_splitting_coefficient_α_eV_Å": 0}, "ground_state": {"method": "r²SCAN", "program": "dft", "energy_above_hull_meV_per_atom": 0, "magnetic_order": "none"}, "notes_on_the_results": {"notes": ["Without the coupling, neither edge is a threefold level that lies clear of the other bands, so no split-off energy is given."]}, "run_times": {"this_property": ["r²SCAN+SOC single point with band energies (40 atoms, 12 k-points, with a search for the band edges over many further k-points): 43 s on 16 vCPUs (AMD EPYC)."]}}